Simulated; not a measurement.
{"formula": "TaFeRuAl", "space_group": "F-43m", "property": "dielectric response", "method": {"name": "r²SCAN perturbation theory, at 0 K", "program": "dft", "known_error": "In our tests against measurements, in r²SCAN, electronic permittivities over 5, in transition metals' compounds, were typically 16% too high (12 crystals), and static ones over 40 were from 6 to 130% too high, the largest worst (8, mostly measured at room temperature)."}, "notes": ["In our tests on crystals that have gaps under 1.5 eV and no Pb or Bi, the electronic permittivity was up to 40% off.", "The indices and the reflectance, at normal incidence, hold well below the gap and above the vibrations, and the polarisability is by Clausius and Mossotti's relation.", "The listed frequencies are harmonic, at Γ and transverse, with each degenerate set given once. Stability away from Γ wasn't calculated.", "The static permittivity is for a cell that keeps its shape, so it leaves out any part from a piezoelectric strain.", "The values leave out spin–orbit coupling.", "The remaining notes are on the crystal's structure and ground state.", "r²SCAN puts the magnetic metals Cr, Fe and Co too low in energy beside many of their compounds, so one that has been made can seem unstable, most of all where that element is among its competing phases.", "In an intermetallic compound, boride, carbide or silicide of a transition metal, the gap in r²SCAN can be too wide as well as too narrow."], "caution": "Some of these results are doubtful; see the notes after them.", "structure": {"cell": {"a": 6.023}, "sites": [["Ta", "4a", 0, 0, 0], ["Fe", "4c", 0.25, 0.25, 0.25], ["Ru", "4d", 0.75, 0.75, 0.75], ["Al", "4b", 0.5, 0.5, 0.5]], "relaxed_in": "r²SCAN", "starting_structure": "a calculated one from the Open Quantum Materials Database"}, "values": {"static_permittivity": 50.5, "electronic_permittivity": 27.9, "ionic_permittivity": 22.6, "refractive_index": 5.28, "principal_refractive_indices": [5.284, 5.284, 5.284], "birefringence": 0.0, "reflectance_below_the_gap": 0.465, "electronic_polarisability_Å3_per_formula_unit": 11.7, "static_permittivity_tensor": [[50.5, 0, 0], [0, 50.5, 0], [0, 0, 50.5]], "electronic_permittivity_tensor": [[27.9, 0, 0], [0, 27.9, 0], [0, 0, 27.9]], "born_charges_e": [{"site": "Ta", "mean": 7.2}, {"site": "Fe", "mean": -4.85}, {"site": "Ru", "mean": -5.37}, {"site": "Al", "mean": 3.02}], "infrared_active_frequencies_cm-1": [197, 281, 325], "permittivity_that_each_adds": [17.7, 0.25, 4.63], "other_optical_frequencies_cm-1": [], "highest_polar_longitudinal_frequency_cm-1": 361}, "ground_state": {"method": "r²SCAN", "program": "dft", "energy_above_hull_meV_per_atom": 31, "magnetic_order": "none"}, "notes_on_the_results": {"notes": ["The k-mesh may be coarse for the vibrations. It wasn't refined further, since a small error in their forces would change the static permittivity by under 4%.", "The least direct gap is only 0.68 eV in r²SCAN, whose gaps are usually too narrow, so the electronic permittivity and the figures that grow with it may be too large. In our tests r²SCAN's ε∞ was 7% above measurement in GaAs, but 29% in Cu₂O, whose band edge has d states.", "Of the 22.6 that the ions add to the mean permittivity, 17.7 comes from the vibration at 197 cm⁻¹ (kinetic energy 49% Ta, 29% Ru and 20% Fe) and 4.63 from that at 325 cm⁻¹ (91% Al). The polar vibrations' mean frequency, weighted by what each adds and taken over inverse squares, is 212 cm⁻¹.", "The lowest optical vibration's kinetic energy is 49% Ta, 29% Ru and 20% Fe, and the highest one's 91% Al."]}, "run_times": {"this_property": ["r²SCAN DFPT Γ-point phonons, permittivity and Born charges with their ground state (4 atoms, 9×9×9 k-mesh, further k-points of its own for the field's response): 39 s on 4 vCPUs (Intel Xeon)."]}}